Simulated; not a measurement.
{"formula": "Ba2CuGaS4", "space_group": "P2_1/m", "property": "lattice thermal conductivity", "of": {"temperature_K": 300}, "method": {"name": "the phonons' Boltzmann equation with three-phonon, four-phonon and isotope scattering, and wave-like tunnelling between branches, on forces from r²SCAN", "program": "The DFT code, phono3py 4.13 and FourPhonon 1.3, with our own scripts for the force constants", "known_error": "In our test of r²SCAN near 300 K on 7 crystals with such strongly damped phonons, it was typically a factor of 1.4 from the measured value, and mostly too low."}, "notes": ["The crystal is taken as perfectly ordered, and any mixing of its elements on one kind of site, as in a solid solution, would usually lower the conductivity, and greatly if their masses differ widely.", "The conductivity is a mean over directions, for the perfect lattice as it is at 0 K, whether or not that survives to this temperature.", "The force constants were fitted to the forces in 86 randomly displaced supercells, with Born charges found by perturbation theory with r²SCAN.", "The strongest bonds set the cubic forces' share, which says little of a loosely held atom.", "The carriers' medians are weighted by the heat that each mode carries, and that of the free path needn't be the product of the other two. These medians follow whichever modes still carry the heat, so more scattering can raise them.", "Branches are counted from the lowest at each wavevector.", "The phonons' mesh has 441 wavevectors, and a listed mode's share of the heat is that of all its equivalent wavevectors together. The modes nearest Γ also stand for the longer waves that the mesh misses, so their shares, and those of the lowest frequencies, depend on the mesh. The four-phonon rates are sampled at random, so the lifetime and share of a mode that is scattered mostly that way can be far off.", "Tunnelling between branches is in the conductivity, and is left out of the shares of the heat and of the medians.", "An element's sites are numbered in the order in which the structure lists them.", "Wavevectors q are in the reciprocal axes of the conventional cell.", "The remaining notes are on the crystal's structure and ground state.", "r²SCAN puts Cu's and Ag's filled d levels too high, so such a compound's gap is typically 0.6 to 1.1 eV too narrow, and can close."], "caution": "Some of these results are doubtful; see the notes after them.", "structure": {"cell": {"a": 7.243, "b": 6.963, "c": 8.046, "beta": 106.23}, "sites": [["Ba", "2e", 0.2429, 0.25, 0.4377], ["Ba", "2e", 0.2555, 0.25, 0.9369], ["Cu", "2e", 0.737, 0.25, 0.3087], ["Ga", "2e", 0.7129, 0.25, 0.8024], ["S", "2e", 0.891, 0.25, 0.0917], ["S", "2e", 0.8915, 0.25, 0.6032], ["S", "4f", 0.4933, 0.003, 0.2513]], "relaxed_in": "r²SCAN", "starting_structure": "a guess, made by putting other elements into another crystal's structure, and relaxing or resizing it with learned potentials"}, "values": {"conductivity_W_per_m_K": 0.81, "conductivity_by_axis_W_per_m_K": {"a": 0.71, "b": 0.74, "c": 1.0}, "principal_conductivities_W_per_m_K": [0.65, 0.74, 1.0], "isotopically_pure_conductivity_W_per_m_K": 0.81, "conductivity_in_100_nm_grains_W_per_m_K": 0.68, "conductivity_by_axis_within_one_100_nm_grain_W_per_m_K": {"a": 0.59, "b": 0.6, "c": 0.89}, "frequency_below_which_heat_is_carried_in_100_nm_grains_cm-1": {"50%": 50, "90%": 169}, "percent_of_heat_by_the_lowest_three_branches_in_100_nm_grains": 44, "lattice_thermal_diffusivity_mm2_per_s": 0.51, "isochoric_heat_capacity_MJ_per_m3_K": 1.59, "heat_carriers": {"median_free_path_nm": 10, "median_speed_km_per_s": 2.1, "median_lifetime_ps": 3.4, "percent_of_heat_capacity_that_carries_half_the_heat": 0.54}, "frequency_below_which_heat_is_carried_cm-1": {"50%": 38, "90%": 139}, "percent_of_heat_by_frequency_cm-1": {"0 to 25": 31, "25 to 50": 28, "50 to 75": 18, "75 to 100": 9, "100 to 125": 3, "125 to 150": 2, "150 to 175": 2, "175 to 200": 2, "200 to 225": 1, "225 to 250": 1, "over 250": 4}, "percent_of_heat_by_branch": {"1": 16, "2": 31, "3": 6, "4": 7, "5": 5, "6": 7, "7 to 48": 29}, "modes_that_carry_the_most_heat": [{"branch": 1, "at": "q = (0, 1/9, 0)", "equivalent_wavevectors": 2, "frequency_cm-1": 11, "speed_km_per_s": 2.1, "lifetime_ps": 89, "percent_of_heat": 4.7}, {"branch": 2, "at": "q = (1/7, 0, −1/7)", "equivalent_wavevectors": 2, "frequency_cm-1": 20, "speed_km_per_s": 2.4, "lifetime_ps": 50, "percent_of_heat": 4.6}, {"branch": 2, "at": "q = (0, 0, 1/7)", "equivalent_wavevectors": 2, "frequency_cm-1": 18, "speed_km_per_s": 3.1, "lifetime_ps": 30, "percent_of_heat": 4.1}, {"branch": 2, "at": "q = (0, 1/9, 0)", "equivalent_wavevectors": 2, "frequency_cm-1": 12, "speed_km_per_s": 2.3, "lifetime_ps": 62, "percent_of_heat": 3.8}, {"branch": 4, "at": "q = (1/7, 0, 0)", "equivalent_wavevectors": 2, "frequency_cm-1": 30, "speed_km_per_s": 4.3, "lifetime_ps": 9.9, "percent_of_heat": 3.0}, {"branch": 2, "at": "q = (1/7, 0, 0)", "equivalent_wavevectors": 2, "frequency_cm-1": 21, "speed_km_per_s": 3.0, "lifetime_ps": 20, "percent_of_heat": 2.8}, {"branch": 2, "at": "q = (1/7, 0, 1/7)", "equivalent_wavevectors": 2, "frequency_cm-1": 26, "speed_km_per_s": 2.5, "lifetime_ps": 27, "percent_of_heat": 1.9}, {"branch": 2, "at": "q = (0, 1/9, 1/7)", "equivalent_wavevectors": 4, "frequency_cm-1": 22, "speed_km_per_s": 2.6, "lifetime_ps": 9.9, "percent_of_heat": 1.6}], "heat_capacity_weighted_anharmonic_linewidth_percent_of_frequency": 6.9, "cubic_forces_at_classical_thermal_displacements_percent_of_harmonic": 23, "four_phonon_percent_of_heat_carrying_phonons_scattering": 29, "tunnelling_percent_of_conductivity": 23}, "ground_state": {"method": "r²SCAN", "program": "dft", "energy_above_hull_meV_per_atom": 7, "magnetic_order": "none"}, "notes_on_the_results": {"notes": ["The direction of the lowest principal value lies 6° from the normal to b and c.", "The conductivity would be 57% higher without four-phonon scattering, and 1% lower in the relaxation-time approximation. The rise without four-phonon scattering is more than those collisions' share suggests, partly since it rests on modes with little other scattering, which are sampled coarsely.", "Our own correction for the longest sound waves, which phono3py's mesh samples poorly, gives 12% of the conductivity.", "The grains' walls are taken to scatter every phonon. The conductivity in grains includes 0.19 W/(m K) of tunnelling, which was calculated again with the walls' scattering added to the modes' widths. The values by axis within one grain include tunnelling.", "Tunnelling isn't calculated again for the mean values without four-phonon scattering and with one isotope of each element, but is held at 0.19 W/(m K).", "By the fitted force constants, the lowest optical mode at Γ is 19 cm⁻¹, moving the atoms mostly along b, with 54% of its kinetic energy on S (24% on S1 and 18% on S2) and 31% on Ba (17% on Ba2 and 15% on Ba1); and the lowest mode of the waves that double the cell, at q = (1/2, 0, 0), is 16 cm⁻¹, moving the atoms mostly along b, with 81% of its kinetic energy on Ba (45% on Ba2 and 36% on Ba1) and 15% on S (13% on S3). Under 40 cm⁻¹ the fit can be off by tens of cm⁻¹, and can hide a weak instability. A mode can be low because its atoms are heavy, so these shares needn't show which atom is held most loosely.", "At 300 K its phonons are strongly damped. Heat then also shifts their frequencies, which is left out, and can change the value by a third or more.", "A separate calculation of its harmonic spectrum, by frozen waves, found no imaginary mode at its own wavevectors."]}, "run_times": {"this_property": ["Drawing of randomly displaced supercells: 2 s on 4 vCPUs (AMD EPYC).", "r²SCAN single point, 88 runs: from 9 s (48 atoms, 6 k-points) to 40 s (80 atoms, 12 k-points) on 16 vCPUs (AMD EPYC), summing to 27 min.", "r²SCAN single point, 2 runs (48 atoms, 4 k-points): 21 to 23 s each on 4 vCPUs (AMD EPYC).", "r²SCAN DFPT permittivity and Born charges with their ground state (16 atoms, 40 k-points, further k-points of its own for the field's response): 74 s on 16 vCPUs (AMD EPYC).", "phono3py and FourPhonon, phonon Boltzmann transport with three-phonon scattering and randomly sampled four-phonon processes, after a fit of force constants to given forces (16 atoms, 441 three-phonon q-points): 7.1 min on 16 vCPUs (AMD EPYC).", "Together these used 9.4 vCPU-hours."]}}